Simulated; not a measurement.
{"material": "amorphous C₆₅B₂₈H₇ at 3.063 g/cm³", "nominal_atomic_percent": {"B": 28.0, "C": 65.0, "H": 7.0}, "how_its_cells_were_made": "Learned potentials (NEPs) cooled 6 melts of about 105 atoms (starting temperature 4000 K) at 8.8 to 140 K/ps, at the stated density. Of several coolings of each, the amorphous one of lowest energy was annealed by the learned potential PET-MAD. The amorphous ones were 6 from NEP89. VASP, in r²SCAN+rVV10 without spin, then relaxed each glass's atoms at 0 K. Springs hindered gas molecules from forming while it was hot. The density is an input. So fast a quench leaves far more dangling bonds than a real film has, and the composition may really crystallise or unmix.", "cell": "Number 4 of 6. One cell's values scatter about the glass's.", "atoms_in_the_cell": {"B": 29, "C": 67, "H": 7}, "structure": {"method": "A learned potential's quench, last relaxed in r²SCAN+rVV10 by our DFT code.", "cubic_cell_side_angstrom": 8.481, "positions_angstrom": {"B": [[5.01, 6.94, 4.02], [7.38, 3.64, 1.66], [2.61, 7.21, 1.15], [2.11, 7.34, 4.15], [4.54, 3.58, 3.75], [6.46, 3.97, 0.34], [8.08, 6.16, 2.35], [3.09, 3.88, 8.0], [2.63, 0.58, 4.04], [7.21, 5.24, 7.47], [6.44, 1.54, 2.81], [1.87, 4.6, 3.84], [3.05, 3.38, 6.13], [6.48, 2.6, 7.62], [6.12, 8.32, 0.5], [3.59, 4.96, 5.68], [7.98, 1.04, 0.94], [5.11, 6.97, 1.25], [3.64, 3.75, 1.44], [5.88, 4.74, 1.79], [6.47, 7.43, 4.58], [3.25, 8.21, 2.64], [4.21, 5.82, 3.15], [6.02, 2.42, 0.91], [4.71, 7.74, 5.38], [7.79, 8.23, 7.0], [2.82, 6.31, 6.66], [6.15, 5.68, 4.05], [3.52, 6.39, 4.74]], "C": [[0.56, 8.4, 1.89], [0.8, 1.05, 5.64], [5.29, 7.21, 6.79], [4.22, 1.45, 7.34], [8.1, 2.39, 7.43], [5.35, 3.56, 6.97], [0.33, 1.9, 3.34], [8.43, 2.3, 5.98], [7.53, 1.38, 3.82], [4.46, 2.38, 1.16], [3.77, 1.39, 0.24], [1.88, 0.33, 6.71], [1.41, 0.6, 8.12], [1.88, 3.09, 0.12], [6.2, 8.27, 7.46], [2.01, 1.81, 1.75], [8.43, 8.35, 5.37], [5.72, 1.2, 7.08], [1.6, 7.3, 6.49], [4.97, 1.41, 4.78], [8.42, 0.98, 7.98], [5.14, 1.98, 3.46], [2.15, 6.21, 2.19], [0.02, 3.29, 2.77], [3.11, 3.77, 4.55], [5.73, 4.33, 4.8], [6.54, 1.0, 1.39], [0.78, 3.55, 5.61], [1.51, 1.6, 4.47], [6.83, 3.5, 4.61], [3.0, 1.26, 2.68], [1.0, 4.39, 6.84], [2.14, 3.29, 1.6], [0.54, 3.51, 8.01], [4.59, 7.48, 2.63], [2.59, 5.95, 3.51], [0.87, 7.19, 5.2], [7.79, 4.12, 3.72], [0.08, 5.71, 0.88], [0.05, 5.51, 6.73], [0.35, 6.86, 7.3], [6.99, 6.27, 5.31], [1.24, 7.9, 0.65], [3.9, 6.98, 0.29], [4.53, 4.5, 2.47], [1.02, 5.42, 1.99], [0.52, 6.79, 0.15], [6.11, 5.91, 6.52], [0.71, 1.27, 2.1], [8.31, 7.63, 2.84], [3.27, 0.79, 6.42], [2.05, 2.82, 5.14], [7.61, 8.37, 4.05], [5.18, 4.74, 6.15], [2.27, 1.61, 0.3], [3.78, 0.64, 5.12], [7.17, 2.16, 5.1], [4.02, 6.86, 7.46], [0.41, 4.65, 4.61], [2.46, 4.8, 6.94], [7.05, 5.17, 2.88], [8.43, 5.9, 5.32], [1.26, 4.05, 2.48], [8.03, 4.42, 0.31], [4.2, 1.84, 2.47], [4.13, 2.9, 7.06], [5.97, 1.51, 5.66]], "H": [[0.78, 7.34, 3.44], [4.02, 0.41, 0.6], [2.84, 8.38, 1.52], [3.74, 4.57, 0.38], [5.64, 5.83, 1.04], [5.42, 8.18, 2.79], [6.37, 7.23, 1.12]]}}, "density": {"method": "It's an input.", "g_per_cm3": 3.06}, "pressure": {"method": "The static pressure at that density, in r²SCAN+rVV10 by our DFT code.", "known_error": "It was within 1.5 GPa of VASP's in 19 films. It depends on the quench, and isn't a prediction of a deposited film's stress.", "caution": "Some of these results are doubtful; see the notes after them.", "gpa": 31.7, "notes_on_the_results": {"caution": ["At this density the quenched network is strongly compressed, so the values below aren't those of a film that is free of stress."]}}, "thermal_conductivity": {"method": "Calculated by the harmonic theory of Allen and Feldman, in r²SCAN+rVV10 without spin, by our plane-wave PAW DFT code. That relaxed the cell's atoms again at its volume, to 0.003 eV/Å, and found its force constants by perturbation theory, at 500 eV and the k-point (¼, ¼, ¼). They were interpolated to 4×4×4 wavevectors, with the long-ranged forces of the Born charges. A mode's diffusivity sums its couplings to the others by the heat flux, and we gave that sum's delta function a Gaussian's standard deviation of 2.8 meV, which is four spacings of the lower half of the modes. The modes have Bose–Einstein statistics, and the structure is frozen at every temperature. Anharmonicity, the long free paths of sound waves, any electrons' heat and a film's interfaces are left out.", "known_error": "It failed its check, and can read far too low. For 17 films of silicon nitride, silicon and carbon at room temperature, it gave a median 0.7 of the measured value, and 0.4 to 1.0 for eight in ten. It told them apart no better than one constant does. Hydrogenated silicon came out at a third of the measured value, and a bulk diamond-like carbon at under a tenth. Three carbon films read 0.8 to 1.5 at room temperature, and 0.4 to 0.9 at 100 K.", "cautions": ["Some of these results are doubtful; see the notes after them."], "at_300_k_w_per_m_k": 2.08, "along_x_y_and_z_at_300_k_w_per_m_k": [2.14, 1.95, 2.15], "by_temperature_w_per_m_k": {"100 K": 0.428, "150 K": 0.859, "200 K": 1.31, "250 K": 1.72, "300 K": 2.08, "400 K": 2.61, "500 K": 2.97, "600 K": 3.21}, "notes_on_the_results": {"cautions": ["In this cell, halving or doubling the Gaussian changes the value at 300 K by 13%.", "In this cell, halving or doubling the Gaussian changes the value at 100 K by 42%."]}}, "dielectric_response": {"method": "Perturbation theory in r²SCAN+rVV10 by our DFT code, on a shifted 2×2×2 mesh, with the ions' part from the harmonic modes at Γ. One soft mode can dominate that part in a cell.", "known_error": "These weren't checked against measurements, and defect levels in a quenched cell's gap can inflate them. In 16 cells the electronic constant was a median 7% above that of a method in VASP, and the static one 11%.", "electronic_dielectric_constant": 12.3, "static_dielectric_constant": 16.5, "mean_born_charges_e": {"B": 0.96, "C": -0.43, "H": 0.17}}, "run_times": ["r²SCAN+rVV10 relaxation, perturbation theory with a field and Allen–Feldman sums in our DFT code (103 atoms): 298 s on 16 vCPUs (AMD EPYC)."]}